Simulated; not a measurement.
{"formula": "AgPdZr2F11", "space_group": "C2/m", "property": "Bader charges", "method": {"name": "r²SCAN, with Bader's analysis of the density", "program": "our DFT code", "known_error": "In our tests on over 100 crystals, our DFT code's and VASP's mean charges of an element differed by 0.01 e in the median, and by about 0.3 e at most, in perchlorates, where our DFT code's match a calculation with all the electrons."}, "notes": ["A Bader charge is not an oxidation state: in a salt it's usually smaller, and in an alloy it also counts how the atoms share the space.", "Our own script averages the atoms' charges, and gives any maximum of the density on a bond between two like atoms of a non-metal or metalloid to those atoms.", "The remaining notes are on the crystal's structure and ground state.", "r²SCAN can choose the wrong magnetic order, or give one to a crystal that really has none."], "caution": "The crystal's structure or ground state is in some doubt; see the notes after the results.", "structure": {"cell": {"a": 9.469, "b": 6.992, "c": 7.842, "beta": 116.38}, "sites": [["Ag", "2a", 0, 0, 0], ["Pd", "2c", 0, 0, 0.5], ["Zr", "4i", 0.4933, 0, 0.7638], ["F", "2d", 0, 0.5, 0.5], ["F", "4g", 0, 0.3362, 0], ["F", "4i", 0.2556, 0, 0.6534], ["F", "4i", 0.2764, 0, 0.1071], ["F", "8j", 0.0168, 0.2151, 0.3079]], "relaxed_in": "r²SCAN", "starting_structure": "a measured one from the Crystallography Open Database"}, "values": {"mean_charges_e": {"Ag": 0.85, "Pd": 1.42, "Zr": 2.89, "F": -0.73}, "mean_basin_volumes_Å3": {"Ag": 19.8, "Pd": 15.2, "Zr": 9.6, "F": 15.4}}, "ground_state": {"method": "r²SCAN", "program": "our DFT code", "energy_above_hull_meV_per_atom": 21, "magnetic_order": "antiferromagnetic"}, "notes_on_the_results": {"notes": ["The basins leave out 4% of the cell, where the density is under 0.001 electrons per bohr³.", "The remaining notes are on the crystal's structure and ground state.", "Without a U, the gap in r²SCAN of a compound with moments on an open d shell can be several times too narrow."]}, "run_times": {"this_property": ["Our DFT code, r²SCAN single point with Bader charges (30 atoms, 96 k-points, spin-polarised): 66 s on 16 vCPUs (AMD EPYC)."]}}